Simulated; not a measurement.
{"formula": "LaTiB4", "space_group": "P6/mmm", "property": "Bader charges", "method": {"name": "r²SCAN, with Bader's analysis of the density", "program": "our DFT code", "known_error": "In our tests on over 100 crystals, our DFT code's and VASP's mean charges of an element differed by 0.01 e in the median, and by about 0.3 e at most, in perchlorates, where our DFT code's match a calculation with all the electrons."}, "notes": ["A Bader charge is not an oxidation state: in a salt it's usually smaller, and in an alloy it also counts how the atoms share the space.", "Our own script averages the atoms' charges, and gives any maximum of the density on a bond between two like atoms of a non-metal or metalloid to those atoms.", "Electrons between the atoms, as in an electride, count as an atom's unless the density has a maximum there."], "structure": {"cell": {"a": 3.121, "c": 7.751}, "sites": [["La", "1a", 0, 0, 0], ["Ti", "1b", 0, 0, 0.5], ["B", "4h", "1/3", "2/3", 0.2982]], "relaxed_in": "r²SCAN", "starting_structure": "a calculated one from the Open Quantum Materials Database"}, "values": {"mean_charges_e": {"La": 1.02, "Ti": 1.63, "B": -0.66}, "mean_basin_volumes_Å3": {"La": 18.8, "Ti": 8.3, "B": 9.6}}, "ground_state": {"method": "r²SCAN", "program": "our DFT code", "energy_above_hull_meV_per_atom": 128, "magnetic_order": "none"}, "run_times": {"this_property": ["Our DFT code, r²SCAN single point with Bader charges (6 atoms, 1,792 k-points): 10 s on 4 vCPUs (Intel Xeon)."]}}